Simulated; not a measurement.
{"formula": "HgInSCl", "space_group": "R3m", "property": "effective masses", "method": {"name": "r²SCAN+rVV10 without spin–orbit coupling or phonons, as the bare bands' conductivity masses, averaged over each edge's carriers at 300 K", "program": "The DFT code and BoltzTraP2 26.3.1", "known_error": "In our tests against HSE06 with spin–orbit coupling, r²SCAN's mean masses were 8% off for the electrons of 12 semiconductors and 13% off for the holes of nine, which were mostly too light."}, "notes": ["A carrier's mass is the harmonic mean over directions.", "The distance to the next band is the least at one k-point, among the states within 0.1 eV of the edge.", "Coordinates of k are in the reciprocal axes of the conventional cell.", "The remaining notes are on the crystal's structure and ground state.", "The gap in r²SCAN+rVV10 is typically 20 to 30% too narrow, by our tests."], "caution": "Some of these results are doubtful; see the notes after them.", "structure": {"cell": {"a": 3.75, "c": 26.579}, "sites": [["Hg", "3a", 0, 0, 0], ["In", "3a", 0, 0, 0.4897], ["S", "3a", 0, 0, 0.7762], ["Cl", "3a", 0, 0, 0.2199]], "relaxed_in": "r²SCAN+rVV10", "starting_structure": "a calculated one from the Alexandria database"}, "values": {"electron_mass_mₑ": 0.47, "electron_masses_by_direction_mₑ": {"in the ab plane": 0.55, "along c": 0.35}, "electron_density_of_states_mass_mₑ": 1.0, "effective_density_of_conduction_states_at_300_K_per_cm3": 2.6e+19, "conduction_bottom_at": "zone-boundary point k = (0.5, 0, 0.5)", "distance_to_the_next_conduction_band_eV": 1.47, "hole_mass_mₑ": 0.92, "hole_masses_by_direction_mₑ": {"in the ab plane": 0.67, "along c": 3.6}, "hole_density_of_states_mass_mₑ": 3.5, "effective_density_of_valence_states_at_300_K_per_cm3": 1.6e+20, "valence_top_at": "near k = (0.34, 0.32, 0.5)", "distance_to_the_next_valence_band_eV": 2.17}, "ground_state": {"method": "r²SCAN+rVV10", "program": "dft", "energy_above_hull_meV_per_atom": 77, "magnetic_order": "none"}, "notes_on_the_results": {"notes": ["HSE06 puts the conduction bottom at zone-boundary point k = (0, 0, 1.5), so the electrons' masses may differ from these.", "The remaining notes are on the crystal's structure and ground state.", "The crystal's relaxation began in space group Cm with 4 atoms in the primitive cell, and ended within 0.03 Å of the higher symmetry of space group R3m."]}, "run_times": {"this_property": ["r²SCAN+rVV10 single point with band energies, 6 runs (4 atoms, 100 k-points): from 8 s (bands at 1 k-point) to 37 s (bands at 320 k-points) on 4 vCPUs (Intel Xeon), summing to 2.4 min.", "BoltzTraP2, band interpolation and Boltzmann transport (4 atoms, 2 bands, 633 irreducible k-points): 11 s on 4 vCPUs (AMD EPYC).", "Together these used 10 vCPU-minutes."]}}